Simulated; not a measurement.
{"film": "amorphous In₂O₃", "defect": "one added F", "series": "Added F atoms in amorphous In₂O₃, from site to site", "method": "Plane-wave PAW DFT in our DFT code, at the one k-point (¼, ¼, ¼) and at the film's own fixed lattice. r²SCAN found the structures, with the middle of a smooth cutoff at 330 eV in the searches and then at 540 eV. HSE06, DD-PBE0 and HISS are single points at those structures, at 510 eV. DD-PBE0 has 1/ε∞ = 0.243 of exact exchange, by the film's calculated ε∞, and HISS is a double range-separated hybrid. An even number of electrons was relaxed without spin, and then tested for a lower magnetic state in r²SCAN, but not in the hybrids. \"HSE06, relaxed\" is no single point, but has each structure converged again in HSE06. At each charge DFT relaxed starting structures about the site. Where a first round of those gave a form of the wanted sort, with an even number of electrons, a learned potential proposed more. The lowest form of that sort was taken, which needn't be the lowest in the cell. Where hops were searched, it then settled, step by step, into any lower minimum that it reaches with its charge kept, either over less than 0.2 eV or, if that minimum is no hop away, by a way no higher than its lowest hop. The film wasn't annealed about it. Only the ion F⁻ was searched, between the film's atoms or in the place of an O that it pushes out. The first starts lay within about 3.5 Å of the chosen O, and were followed wherever they relaxed to. A formation energy has the Fermi level at the same method's conduction edge, counts F from ½F₂ at rest, and has Kumagai and Oba's correction for a charge's images. The edges are from a 2×2×2 mesh through Γ. Electrons that spread over more than a quarter of the atoms are the band's, and give no value. Atoms' charges and spins, lengths and harmonic wavenumbers are r²SCAN's, the last with all but the defect's own atoms held. A free energy adds the ideal gases, those atoms' modes and an O₂'s spin states, less the chosen O's three modes for each O of the film that those atoms include or replace, and no other change in the film's vibrations or edges. To see whether the glass itself had relaxed, each of r²SCAN's forms was undone and relaxed, which can miss a gain. A form one hop away wasn't, and may include one. It's the end of a hop that was recorded, and others may end lower. In, Ga and Zn count as bonded to O, F or N within 2.65, 2.35 and 2.5 Å, and to Cl within 0.35 more. Two anions are bonded within 2.1 Å, or 2.3 with Cl. A metal's count of O leaves out an added O₂. Its bond to O is broken or made if it passes that length by 0.15 Å on both sides. Coordinates are in Å from the middle of the defect's anions, or from the O that has most of a lone hole, as are a form's distances to the chosen site and to other forms. The film's change leaves out any atom that is added or taken out, with its bonds.", "film's_making": "The film is modelled by 7 cubic, periodic and stoichiometric cells of 180 atoms, with no surface and no hydrogen of their own. A learned potential cooled each from a melt, at 30 K/ps from 1,900 to 700 K, at no pressure. Most compositions were cooled more slowly, but those like this one then tend to crystallise. 5 more of this film's cells were dropped for beginning to crystallise. r²SCAN relaxed the cells to zero pressure, though a cube keeps a shear stress of about 1 GPa, and aged them: it put a vacancy (neutral, and +2) or a proton at each O, or a hydride beside each metal atom, relaxed, undid that and relaxed again, and kept any form that was over 0.04 eV lower with no O–O or metal–metal bond. A wider search can still find lower ones. A sputtered or ALD film isn't made so, and its structure may differ.", "known_errors": "At 30 sites of ten such defects in three compositions, r²SCAN's search was repeated with up to twice the starts and other random shakes. Of their 55 forms, 51 kept their energy within 0.05 eV. The other four differed by 0.3 to 0.5 eV (20 to 35% of r²SCAN's mean gap), two each way, so a search can miss a lower form. In cells four times as large, relaxed again in r²SCAN at the lower cutoff and with no new search, 55 formation energies moved by 0.13 eV, and 39 levels by 0.12 (root mean squares; both about 9% of that gap). Those of charged added O, of two holes and of two trapped electrons moved by up to 0.5. At the same structures, 16 r²SCAN levels differed in VASP by 0.04 eV, and 47 formation energies by 0.08 (root mean squares; 3 and 6% of that gap).", "lab_check": "No energy or level of this defect in an amorphous film was compared with a measurement, so those and their trends with composition are unchecked. In crystals, the enthalpies of making ZnF₂ and GaF₃ from their metals' oxides and F₂, with O₂ given off, were compared with measured ones, at 298 K and with r²SCAN's harmonic modes. HSE06's were 2.5% off (0.05 eV for each F; a root mean square), within our bar of 0.2 eV, r²SCAN's and DD-PBE0's 3%, and HISS's 6%. HSE06's gap of amorphous InGaZnO₄ is 21% under measured ones, and DD-PBE0's and HISS's are 8 to 9% over.", "cell": {"atoms": "In72 O108", "side_Å": 13.44, "film's_density_g/cm³": 6.77}, "site": "cell 4, site 148, an O that was chosen at random, apart from its cell's others", "cell's_gap_eV": {"r²SCAN": 0.99, "HSE06": 1.93, "DD-PBE0": 2.55, "HISS": 2.83, "HSE06, relaxed": 2.04}, "calculated_static_permittivity_in_the_correction": 15.9, "charges": [{"charge": "−1", "starting_structures": "45", "it_is": "a fluoride ion", "its_anions": [{"atom": "F", "its_metals_(and_how_many_O_each_has)": "In at 2.15 Å (4 O), In at 2.17 Å (6 O)", "Bader_charge_e": -0.8}], "from_the_chosen_site_Å": 3.49, "film's_change": {"furthest_move": "O by 0.38 Å", "bonds_broken": "2 In–O", "bonds_made": "1 In–O"}, "atoms_within_3.5_Å_xyz": "F 0.00 0.00 0.00; In -0.79 1.00 1.73; In -0.20 -1.13 -1.84; O 2.00 -0.44 1.64; O -0.10 -2.65 -0.29; O -1.82 0.44 -1.91; O 0.48 2.50 1.05; O 1.89 -0.50 -1.97; In 2.79 -0.14 -0.18; In 0.85 -2.15 1.60; O -0.80 -0.95 2.68; O -2.80 0.77 1.03; O 0.46 2.52 -2.35", "its_own_atoms'_wavenumbers_cm⁻¹": [426, 232, 185], "formation_energy_eV": {"r²SCAN": -2.63, "HSE06": -2.51, "DD-PBE0": -2.8, "HISS": -3.21, "HSE06, relaxed": -2.57}, "of_which_the_images'_correction_in_r²SCAN_eV": 0.08, "to_add_for_a_free_energy_eV": {"against": "1 bar of F₂", "100 °C": 0.32, "250 °C": 0.44}}], "note_on_the_runs": "A run of rough relaxations has up to four, with the time of all and the steps of the longest.", "run_times": ["rough r²SCAN relaxations of a search, in our DFT code, 13 runs (180 to 181 atoms): 130 to 1,091 s each on 4 vCPUs (AMD EPYC, Intel Xeon).", "relaxations with a learned potential, and not DFT (181 atoms): 8 s on one shared H100.", "r²SCAN relaxation and single point, in our DFT code (181 atoms): 571 s on 8 vCPUs (Intel Xeon).", "single points in HSE06, DD-PBE0, HISS, with the search for lower states, in our DFT code (181 atoms): 50 s on one H100.", "HSE06 relaxation and single point, in our DFT code (181 atoms): 29 s on one H100.", "r²SCAN force constants by finite differences, in our DFT code, 2 runs (180 to 181 atoms): 282 to 356 s each on 8 vCPUs (AMD EPYC).", "the molecule F₂ in each method, with its modes, in our DFT code (2 atoms): 136 s on 8 vCPUs (AMD EPYC).", "rough r²SCAN relaxations of a search, in our DFT code (180 atoms): 16 s on one H200.", "r²SCAN relaxation and single point, in our DFT code (180 atoms): 17 s on one H200.", "single points in HSE06, DD-PBE0, HISS, with the search for lower states, in our DFT code (180 atoms): 40 s on one H200.", "HSE06 relaxation and single point, in our DFT code (180 atoms): 30 s on one H200.", "single points in r²SCAN, HSE06, DD-PBE0, HISS, with the search for lower states, in our DFT code (180 atoms): 139 s on one H200.", "single points in HSE06, with the search for lower states, in our DFT code (180 atoms): 42 s on one H200."]}